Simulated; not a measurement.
{"formula": "Nb4AlC3", "space_group": "P6_3/mmc", "property": "relaxed structure and ground state", "method": {"name": "r²SCAN", "program": "dft", "in_general": "The crystal is relaxed with density functional theory in a plane-wave PAW code, using r²SCAN, a meta-GGA functional, with spin. DFT starts from a learned potential's guess (PET-MAD or PET-OMat) where that lies near the starting structure, and from the starting structure too where the guess goes far. A few collinear magnetic orders are tried wherever a moment survives, and the relaxation keeps the starting symmetry unless such an order lowers it. All this is at 0 K, for perfectly ordered crystals, without zero-point energy, spin–orbit coupling, a Hubbard U or long-range dispersion forces."}, "values": {"volume_Å3_per_atom": 12.97, "density_g_per_cm3": 6.95, "formation_energy_eV_per_atom": -0.651, "cohesive_energy_eV_per_atom": 7.17, "band_gap_eV": 0.0, "magnetic_order": "none"}, "structure": {"cell": {"a": 3.142, "c": 24.278}, "sites": [["Nb", "4e", 0, 0, 0.157], ["Nb", "4f", "1/3", "2/3", 0.0551], ["Al", "2c", "1/3", "2/3", 0.25], ["C", "2a", 0, 0, 0], ["C", "4f", "1/3", "2/3", 0.6083]], "relaxed_in": "r²SCAN", "starting_structure": "a calculated one from the Materials Project", "before_relaxation": {"space_group": "P6_3/mmc", "cell": {"a": 3.16, "c": 24.365}, "sites": [["Nb", "4e", 0, 0, 0.1572], ["Nb", "4f", "1/3", "2/3", 0.0552], ["Al", "2c", "1/3", "2/3", 0.25], ["C", "2a", 0, 0, 0], ["C", "4f", "1/3", "2/3", 0.6087]]}}, "notes_on_the_results": {"notes": ["Relaxed Nb₄AlC₃: space group P6_3/mmc, 16 atoms in the primitive cell, 12.97 Å³ per atom, 6.95 g/cm³", "Neighbours: Nb1 has 3 C at 2.17 Å, 3 Al at 2.90 Å and 9 Nb (3 at 3.07 and 6 at 3.14 Å). Nb2 has 6 C (3 at 2.23 and 3 at 2.25 Å) and 12 Nb (3 at 3.07, 6 at 3.14 and 3 at 3.23 Å) [NbC₆ octahedron]. Al has 6 Nb at 2.90 Å and 6 Al at 3.14 Å [anticuboctahedron]. C1 has 6 Nb at 2.25 Å. C2 has 6 Nb (3 at 2.17 and 3 at 2.23 Å).", "Formation energy: −0.651 eV per atom, from bcc Nb (space group Im-3m), fcc Al (space group Fm-3m) and graphite (space group P6_3/mmc).", "Magnetism: no moments. No lower state came from starting with parallel spins.", "Band gap (r²SCAN): none, so it is a metal. Its electrons could fill whole bands, but these overlap the next by at least 1.51 eV. The density of states at the Fermi level, averaged over about 0.1 eV, is 0.28 per eV per atom."]}, "run_times": {"this_calculation": ["r²SCAN single point, 5 runs (16 atoms): from 6 s (242 k-points, light settings) to 22 s (512 k-points) on 4 vCPUs, summing to 65 s.", "r²SCAN relaxation (16 atoms, 288 k-points, 5 steps): 24 s on 4 vCPUs (Intel Xeon 6975P-C).", "r²SCAN single point with band energies (16 atoms, 294 k-points, bands at 116 k-points): 24 s on 4 vCPUs (Intel Xeon 6975P-C).", "Together these used 7.5 vCPU-minutes."]}}